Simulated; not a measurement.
{"formula": "TaVPt2", "space_group": "Cmmm", "property": "electric field gradients and quadrupole couplings", "method": {"name": "r²SCAN", "program": "dft", "known_error": "These runs use the DFT code's usual PAW data, as the ground state did."}, "notes": ["The gradients are for atoms at rest. Vzz is the tensor's principal value of largest size. A coupling is the size of eQVzz/h, for the isotope's tabulated quadrupole moment Q (Stone, IAEA, INDC(NDS)-0833, 2021).", "Spin–orbit coupling is left out, which can move the gradients at and beside Ta and Pt. In our tests it moved some heavy elements' by next to nothing, and Bi's in Bi₂Se₃ by over half.", "We haven't compared a gradient at Pt with measurement, so the known error doesn't cover it.", "The gradients are those of the magnetic state, whose order, uneven filling of the orbitals or slight distortion can give a site a gradient or an asymmetry that the structure's symmetry forbids. Where it makes a site's atoms differ, the largest is given. An NQR line leaves out the hyperfine field of that order, which would split it."], "caution": "Some of these results are doubtful; see the notes after them.", "values": {"sites": {"Ta": {"Vzz_1e21_V_per_m2": -6.52, "asymmetry": 0.78, "isotope": "181Ta", "quadrupole_coupling_size_MHz": 500, "highest_NQR_line_MHz": 100}, "V": {"Vzz_1e21_V_per_m2": 1.51, "asymmetry": 0.59, "isotope": "51V", "quadrupole_coupling_size_MHz": 1.89, "highest_NQR_line_MHz": 0.391}, "Pt": {"Vzz_1e21_V_per_m2": -13.5, "asymmetry": 0.4, "Vzz_axis": "along b"}}}, "structure": {"cell": {"a": 5.56, "b": 8.01, "c": 2.757}, "sites": [["Ta", "2a", 0, 0, 0], ["V", "2b", 0.5, 0, 0], ["Pt", "4f", 0.25, 0.25, 0.5]], "relaxed_in": "r²SCAN", "starting_structure": "a calculated one from the Alexandria database"}, "ground_state": {"method": "r²SCAN", "program": "dft", "energy_above_hull_meV_per_atom": 28, "magnetic_order": "antiferromagnetic"}, "notes_on_the_results": {"notes": ["By Löwdin's projections in the DFT code, Pt's d orbitals hold 8.85 electrons, and dxy + dx²−y² − (dxz + dyz)/2 − dz² is 0.00, with z along the axis of Vzz. These counts move charge from anions to cations, so they compare only between sites with like neighbours, and to about 0.03 electron. A positive imbalance makes Vzz more positive, but uneven p orbitals, which aren't counted, often outweigh it.", "The gradient at Pt is what is left of large parts that cancel.", "At Ta and V, a coarser mesh of k-points may change the gradient by up to a quarter, or by 0.04 × 10²¹ V/m² where it is small.", "The remaining notes are on the crystal's structure and ground state.", "Only some starts reach its moments, and DFT often gives such a metal moments that the real one lacks, so this one's may not be real."]}, "run_times": {"this_property": ["r²SCAN single point with electric field gradients (8 atoms, 3,584 k-points, spin-polarised): 2.5 min on 16 vCPUs (Intel Xeon).", "r²SCAN single point with electric field gradients on a coarser k-mesh as a check (8 atoms, 1,584 k-points, spin-polarised): 2.0 min on 16 vCPUs (Intel Xeon).", "r²SCAN single point (8 atoms, 750 k-points, spin-polarised): 72 s on 16 vCPUs (Intel Xeon).", "Together these used 92 vCPU-minutes."]}}